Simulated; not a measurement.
{"material": "amorphous SiO₂/largely crystalline HfO₂ with an oxide layer of 50% Be and 50% Tm", "family": "dipole layers between amorphous silica and largely crystalline hafnia", "design": {"dopant": "Be", "codopant": "Tm", "share": 50}, "added_cations_1e14_per_cm2": {"Be": 3.63, "Tm": 3.63}, "method": "Learned potentials made this structure. NEP89 quenched the two films, and PET-MAD relaxed them, and then, with every mass set to 25 u, melted the middle of the stack at 5000 K, held it at 3200 K for 4.5 ps, cooled it to 1400 K in 9 ps and then to 100 K, and relaxed it. r²SCAN in our DFT code at 500 eV (PAW, Γ point, dipole correction) then relaxed it for up to 12 steps, towards 0.12 eV/Å. Atoms tagged 0 stayed where the potentials put them, and those tagged 2 moved as one body. The undoped stacks' and crystalline oxides' values were calculated beforehand in our DFT code, with the same PAW files. A threshold shift is the vacuum step of a blank, which is the same stack with a layer of HfO₂, less this stack's. The learned potential is poor for open 4f shells, so it melted Lu in place of Tm, and only the DFT relaxation tells the two apart. There Tm is trivalent, with its 4f electrons held in the core, so their levels are left out of the gap.", "check_against_measurements": "This method missed its check: for six elements, differences between mean shifts were 0.32 V off, where 0.25 was allowed and predicting no change gives 0.44. That supports a large change's direction, and not its size. The other quantities are unchecked. No measured shift was compared for Be. No measured shift was compared for Tm.", "limits": "There is no silicon channel, gate metal or fixed charge, and the layer was put at the interface by hand. The potentials have no explicit long-range electrostatics. PET-MAD's energies favour large dipoles more than r²SCAN's do, so it probably exaggerates differences between layers. The slab's free faces can set its gap. The melt's height is fixed by an assumed volume for each oxide, which the added thickness mostly repeats.", "note": "This is one small glass. Its step scatters from glass to glass by 0.6 to 1.2 V, depending on the layer, so only the mean of many is a prediction. A state's shares are as our DFT code divides it among the atoms, and another division would give other shares.", "caution": "Some of these results are doubtful; see the notes after them.", "zero_of_the_shifts": "The blank only adds HfO₂ to HfO₂, which should shift nothing, yet its vacuum step lies 0.26 ± 0.05 V from that of the stack with no layer, for an unknown cause. So the zero of these shifts is unsure by about that much, and those from the blank were mostly more negative than the measured ones. This layer's mean shift is negative from the blank and positive from the stack with no layer, so the calculation doesn't show which way it moves a threshold.", "threshold_shift_of_all_cells_V": {"mean": -0.06, "standard_error": 0.083, "cells": 127, "mean_from_the_stack_with_no_layer": 0.203}, "r2SCAN": {"vacuum_step_hafnia_less_silica_eV": -1.841, "slab_gap_eV": 3.913, "highest_filled_state_shares": {"Si": 0.02, "O": 0.93, "Hf": 0.0, "Tm": 0.01, "Be": 0.04}, "lowest_empty_state_shares": {"Si": 0.0, "O": 0.4, "Hf": 0.6, "Tm": 0.0, "Be": 0.0}, "threshold_shift_V": 0.423, "largest_force_left_eV_per_angstrom": 0.103, "dopants": {"Be": {"effective_coordination_number": 2.99, "oxygen_bond_angstrom": 1.561, "share_of_its_oxygens_on_Si": 0.6, "share_of_its_oxygens_on_Hf": 0.3}, "Tm": {"effective_coordination_number": 4.55, "oxygen_bond_angstrom": 2.184, "share_of_its_oxygens_on_Si": 0.73, "share_of_its_oxygens_on_Hf": 0.47}}, "Si_O_Si_bridges": 39, "oxygens_on_one_Si": 18, "O_O_bonds": 0}, "structure_from_the_learned_potentials": {"cell_angstrom": [10.5, 10.5, 28.0], "elements": "Si O O Si Si Si Si O O Si Si O Si O O O O O O Si O O Si O O O O Si O Si O Si O O O O O O Si O O O Si O Si O Si Si O Si O Si Si O O Si O O O O O O O Si O Si O O O O O O O O O Hf Hf Hf O O O Hf O Hf O Hf O Hf Hf Hf O O O Hf O O Hf Hf O O Hf Hf O O O Hf O O Hf O O Hf O O O O O Hf Hf O O Hf O O Hf O O Hf Hf O O O O O O O O O O O Hf O O O O Tm Be O O Tm O Tm Be O Be O O Be O O O Tm", "tags": "000110000011010101110110011001011111011101001111100011011110010010101010121212222212222122112112112121211122111211212122112212222111211211211122111111111111111111", "positions_angstrom": [[0.76, 0.581, 5.702], [4.452, 4.374, 7.868], [8.65, 3.185, 6.591], [3.993, 10.443, 15.47], [9.861, 4.776, 12.619], [4.683, 7.5, 6.401], [5.706, 1.906, 5.794], [0.191, 9.733, 6.409], [2.17, 0.05, 5.049], [8.631, 1.666, 6.002], [7.692, 8.376, 10.155], [3.487, 3.933, 10.571], [9.533, 9.768, 7.551], [0.548, 8.175, 12.384], [4.379, 6.017, 5.788], [8.888, 5.896, 13.406], [1.183, 1.844, 6.627], [2.144, 9.987, 11.649], [7.248, 3.257, 9.438], [6.691, 1.568, 14.788], [5.341, 3.475, 5.53], [5.324, 9.937, 9.23], [5.171, 5.673, 14.183], [3.704, 10.429, 7.304], [3.813, 7.754, 7.757], [3.13, 10.267, 14.047], [8.96, 7.838, 10.985], [9.352, 4.511, 7.195], [2.787, 3.875, 5.891], [1.895, 8.398, 11.512], [4.206, 8.718, 5.411], [9.6, 8.779, 12.133], [10.31, 10.107, 8.954], [6.203, 5.334, 15.422], [8.046, 0.675, 14.754], [6.835, 2.673, 13.668], [7.197, 1.58, 5.252], [6.521, 8.564, 11.231], [3.245, 4.297, 9.014], [9.009, 4.216, 11.321], [8.646, 0.603, 7.244], [0.854, 5.272, 12.234], [1.56, 3.396, 6.838], [2.054, 3.38, 8.384], [3.19, 7.398, 9.202], [2.877, 7.455, 12.424], [5.144, 9.166, 10.66], [3.288, 0.296, 12.456], [4.327, 7.817, 10.275], [7.62, 7.162, 7.55], [9.89, 1.242, 5.009], [4.726, 0.668, 8.334], [8.762, 3.446, 9.913], [4.416, 8.894, 15.754], [8.622, 8.436, 7.547], [9.346, 0.298, 10.084], [7.229, 7.196, 9.125], [4.437, 1.806, 9.475], [10.053, 3.614, 13.696], [9.582, 4.357, 8.791], [0.354, 4.46, 6.559], [9.699, 10.315, 11.607], [4.675, 0.869, 5.075], [4.265, 4.461, 6.244], [9.366, 1.895, 10.027], [3.661, 10.243, 5.679], [2.774, 5.85, 9.221], [8.454, 5.859, 6.966], [1.871, 8.078, 9.906], [5.608, 1.663, 7.411], [7.072, 2.41, 16.162], [6.298, 7.531, 6.663], [1.88, 3.322, 17.358], [6.549, 1.54, 22.989], [4.767, 6.799, 17.306], [5.111, 1.539, 21.463], [6.2, 1.831, 17.875], [10.366, 5.034, 21.459], [6.223, 10.288, 21.176], [8.994, 5.033, 22.927], [3.697, 6.794, 20.984], [10.361, 1.539, 21.46], [10.336, 8.314, 19.367], [5.108, 8.54, 21.469], [3.695, 10.292, 20.981], [7.696, 10.288, 22.561], [8.955, 3.279, 20.976], [0.803, 5.021, 17.746], [7.699, 6.787, 22.561], [7.7, 3.284, 22.559], [7.603, 8.303, 15.966], [8.807, 8.731, 13.547], [3.738, 8.544, 22.941], [7.705, 7.186, 14.287], [3.022, 0.423, 16.707], [8.949, 6.789, 20.977], [3.461, 6.791, 18.837], [3.774, 10.314, 18.777], [1.297, 8.539, 22.988], [9.89, 5.018, 19.307], [2.446, 6.789, 22.566], [8.921, 3.102, 18.909], [6.232, 3.287, 21.168], [9.817, 3.515, 17.127], [2.208, 5.039, 19.217], [3.331, 3.27, 18.876], [0.982, 3.287, 21.168], [6.555, 5.035, 22.989], [0.973, 1.415, 17.468], [10.385, 1.761, 19.21], [2.496, 8.716, 18.615], [2.448, 3.287, 22.562], [4.7, 3.277, 17.371], [0.954, 8.529, 15.475], [0.975, 6.789, 21.175], [4.904, 8.482, 19.302], [0.973, 10.29, 21.175], [8.817, 7.062, 18.929], [2.444, 10.29, 22.565], [8.99, 8.539, 22.932], [2.069, 6.567, 17.235], [6.177, 8.371, 17.452], [3.739, 1.539, 22.938], [3.704, 3.285, 20.98], [5.85, 5.027, 17.444], [6.224, 6.79, 21.178], [1.302, 5.036, 22.988], [10.36, 8.54, 21.461], [5.115, 5.036, 21.464], [3.242, 1.847, 12.217], [5.883, 7.046, 13.62], [7.746, 8.894, 18.818], [8.946, 10.29, 20.974], [4.758, 5.082, 19.276], [10.001, 6.704, 17.322], [6.55, 8.538, 22.991], [7.09, 3.715, 18.422], [10.449, 10.101, 17.396], [1.297, 1.542, 22.99], [7.142, 6.494, 18.021], [0.842, 8.297, 17.515], [2.439, 1.366, 18.965], [3.743, 5.038, 22.933], [8.989, 1.534, 22.934], [5.05, 4.579, 12.999], [2.811, 7.898, 14.614], [5.996, 2.615, 9.946], [4.862, 1.628, 19.401], [0.178, 1.302, 15.562], [9.175, 2.691, 15.189], [7.831, 1.218, 18.905], [2.889, 5.238, 12.271], [4.073, 2.446, 11.008], [4.643, 10.099, 11.863], [8.176, 10.269, 19.47], [7.974, 9.944, 9.717], [3.58, 5.914, 14.474], [5.914, 3.324, 12.647], [5.602, 2.632, 11.375], [5.563, 10.382, 17.626], [5.233, 0.908, 15.048], [9.666, 9.919, 15.36]]}, "structure_after_r2SCAN": {"cell_angstrom": [10.5, 10.5, 28.0], "elements": "Si O O Si Si Si Si O O Si Si O Si O O O O O O Si O O Si O O O O Si O Si O Si O O O O O O Si O O O Si O Si O Si Si O Si O Si Si O O Si O O O O O O O Si O Si O O O O O O O O O Hf Hf Hf O O O Hf O Hf O Hf O Hf Hf Hf O O O Hf O O Hf Hf O O Hf Hf O O O Hf O O Hf O O Hf O O O O O Hf Hf O O Hf O O Hf O O Hf Hf O O O O O O O O O O O Hf O O O O Tm Be O O Tm O Tm Be O Be O O Be O O O Tm", "tags": "000110000011010101110110011001011111011101001111100011011110010010101010121212222212222122112112112121211122111211212122112212222111211211211122111111111111111111", "positions_angstrom": [[0.76, 0.581, 5.702], [4.452, 4.374, 7.868], [8.65, 3.185, 6.591], [4.016, 10.258, 15.432], [9.91, 4.641, 12.608], [4.683, 7.5, 6.401], [5.706, 1.906, 5.794], [0.191, 9.733, 6.409], [2.17, 0.05, 5.049], [8.631, 1.666, 6.002], [7.678, 8.353, 10.136], [3.547, 3.844, 10.553], [9.533, 9.768, 7.551], [0.538, 8.082, 12.336], [4.379, 6.017, 5.788], [8.958, 5.715, 13.476], [1.183, 1.844, 6.627], [2.127, 9.907, 11.65], [7.238, 3.268, 9.432], [6.727, 1.36, 14.754], [5.341, 3.475, 5.53], [5.336, 9.94, 9.233], [5.193, 5.465, 14.147], [3.704, 10.429, 7.304], [3.813, 7.754, 7.757], [3.121, 10.143, 14.031], [8.957, 7.776, 10.923], [9.352, 4.511, 7.195], [2.787, 3.875, 5.891], [1.892, 8.319, 11.486], [4.206, 8.718, 5.411], [9.594, 8.696, 12.084], [10.303, 10.098, 8.958], [6.198, 5.112, 15.394], [8.067, 0.457, 14.698], [6.897, 2.498, 13.663], [7.197, 1.58, 5.252], [6.528, 8.543, 11.235], [3.268, 4.258, 9.018], [9.017, 4.179, 11.313], [8.646, 0.603, 7.244], [0.882, 5.189, 12.223], [1.56, 3.396, 6.838], [2.054, 3.38, 8.384], [3.21, 7.372, 9.202], [2.87, 7.359, 12.379], [5.157, 9.153, 10.653], [3.269, 0.217, 12.453], [4.339, 7.809, 10.268], [7.62, 7.162, 7.55], [9.89, 1.242, 5.009], [4.726, 0.668, 8.334], [8.759, 3.428, 9.898], [4.434, 8.705, 15.697], [8.622, 8.436, 7.547], [9.333, 0.273, 10.092], [7.194, 7.185, 9.11], [4.391, 1.784, 9.455], [10.14, 3.414, 13.607], [9.582, 4.357, 8.791], [0.354, 4.46, 6.559], [9.688, 10.246, 11.604], [4.675, 0.869, 5.075], [4.265, 4.461, 6.244], [9.34, 1.87, 10.032], [3.661, 10.243, 5.679], [2.833, 5.813, 9.298], [8.454, 5.859, 6.966], [1.871, 8.039, 9.875], [5.608, 1.663, 7.411], [7.116, 2.176, 16.144], [6.298, 7.531, 6.663], [1.896, 3.088, 17.318], [6.54, 1.298, 22.938], [4.769, 6.561, 17.251], [5.102, 1.297, 21.413], [6.216, 1.588, 17.837], [10.358, 4.792, 21.408], [6.214, 10.046, 21.126], [8.985, 4.791, 22.877], [3.688, 6.552, 20.933], [10.352, 1.296, 21.41], [10.333, 8.086, 19.323], [5.1, 8.298, 21.418], [3.686, 10.05, 20.93], [7.688, 10.045, 22.511], [8.947, 3.037, 20.925], [0.823, 4.789, 17.708], [7.69, 6.545, 22.511], [7.691, 3.042, 22.509], [7.612, 8.067, 15.932], [8.8, 8.57, 13.494], [3.729, 8.302, 22.89], [7.72, 7.024, 14.229], [3.05, 0.217, 16.679], [8.94, 6.547, 20.926], [3.473, 6.561, 18.781], [3.776, 10.085, 18.727], [1.288, 8.297, 22.938], [9.903, 4.777, 19.263], [2.438, 6.547, 22.515], [8.932, 2.874, 18.851], [6.223, 3.045, 21.117], [9.829, 3.295, 17.072], [2.211, 4.804, 19.175], [3.341, 3.03, 18.823], [0.974, 3.044, 21.118], [6.546, 4.793, 22.938], [0.978, 1.193, 17.422], [10.386, 1.524, 19.162], [2.505, 8.49, 18.565], [2.439, 3.044, 22.512], [4.713, 3.04, 17.326], [0.965, 8.316, 15.449], [0.967, 6.546, 21.125], [4.906, 8.234, 19.256], [0.965, 10.048, 21.124], [8.82, 6.821, 18.88], [2.435, 10.048, 22.514], [8.981, 8.297, 22.881], [2.076, 6.344, 17.198], [6.185, 8.134, 17.412], [3.73, 1.297, 22.887], [3.696, 3.043, 20.929], [5.864, 4.789, 17.41], [6.215, 6.548, 21.127], [1.294, 4.794, 22.938], [10.352, 8.297, 21.41], [5.106, 4.794, 21.414], [3.232, 1.77, 12.207], [5.909, 6.819, 13.55], [7.756, 8.659, 18.774], [8.937, 10.047, 20.924], [4.761, 4.844, 19.227], [10.008, 6.474, 17.283], [6.541, 8.296, 22.941], [7.091, 3.472, 18.404], [10.462, 9.877, 17.35], [1.288, 1.3, 22.939], [7.139, 6.258, 18.0], [0.844, 8.068, 17.483], [2.438, 1.127, 18.926], [3.734, 4.796, 22.883], [8.98, 1.292, 22.884], [5.069, 4.358, 12.985], [2.813, 7.719, 14.568], [6.008, 2.594, 9.937], [4.859, 1.399, 19.35], [0.195, 1.104, 15.516], [9.194, 2.51, 15.097], [7.842, 0.978, 18.87], [2.925, 5.127, 12.213], [4.096, 2.344, 11.001], [4.636, 10.044, 11.874], [8.203, 10.031, 19.413], [7.964, 9.921, 9.717], [3.603, 5.745, 14.411], [5.949, 3.122, 12.644], [5.643, 2.444, 11.365], [5.579, 10.142, 17.602], [5.261, 0.721, 15.023], [9.716, 9.719, 15.301]]}, "notes_on_the_results": {"known_limit": "Where our DFT code holds a lanthanide's 4f shell in the core, it uses pslibrary's PAW files with an added f projector. That projector was set by agreement with VASP, so a repeat in VASP isn't wholly independent. "}, "run_times": ["melt and quench of 2 cells with the learned potential PET-MAD, 64 runs (162 atoms): 2,083 to 5,245 s each on 4 vCPUs (AMD EPYC, Intel Xeon).", "r²SCAN relaxation in our DFT code, 128 runs (162 atoms): 116 to 1,040 s each on 16 vCPUs (AMD EPYC, Intel Xeon).", "HSE06 single point in our DFT code, 4 runs (162 atoms): 441 to 1,067 s each on 16 vCPUs (AMD EPYC, Intel Xeon)."]}